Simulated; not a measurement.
{"material": "amorphous Si₀.₈Ti₀.₂O₂ on GaN", "family": "amorphous insulators on GaN and silicon carbide", "design": {"channel": "GaN", "host": "Si", "guest": "Ti", "share": 0.2, "nitrogen": 0}, "what": "one periodic stack of amorphous Si₀.₈Ti₀.₂O₂ and GaN(0001), with two interfaces", "formula": "Ga120Ti8H18N120O89Si32", "method": "Quenched from the melt with the learned potential PET-MAD, and partly relaxed in r²SCAN with the channel's inner planes held. The barriers use this stack's line-up, HSE06 edges for the channel, and dielectric-dependent PBE0 edges for the vibrating glass. The channel is two mirrored halves, whose backs are capped with hydrogen and face each other across a gap.", "check_against_measurements": {"summary": "Barriers for holes were compared with 18 photoemission values from three groups, mostly of simple oxides on GaN. A change of insulator within one group's values was 0.63 eV off, against 1.03 eV for predicting no change, but among the metal oxides alone it was hardly better than predicting no change. Barriers for electrons failed the same check (1.6 eV off, no better than no change), and oxynitrides, the interface's own dipole and the other properties are unchecked.", "properties": {"barrier for holes": {"bar": "missed, with an error in a change of 0.63 eV, where 0.5 was allowed and predicting no change gives 1.03", "least_change_taken_as_resolved": "0.65 eV"}}, "failed": {"barrier for electrons": "an error in a change of 1.63 eV, against a bar of 0.50 and 1.60 for predicting no change"}}, "known_limit": "Against 12 measured cases on GaN and SiC, ten of this method's conduction edges were within about 0.8 eV, as often high as low. MgO's was about 3 eV too low, and that of an oxide of Al and Ti 1.5 eV too high. So a change in the barrier for electrons between insulators was no better than predicting none.", "caveats": ["By our own rule, a cell is partly crystallised if its cations' strongest Bragg peak is over half a perfect crystal's. Glassy ones have 0.15 to 0.4 of it, and some lie between.", "The hybrid's gaps of these glasses can miss those of real films by about 2 eV either way. Silica's is 9.9 eV against a measured 8.9 (Afanas'ev and Stesmans, 2000), and MgO's barriers on GaN are 2.3 eV for holes and 0.1 for electrons, against a measured 1.2 and 2.8 (Supardan and colleagues, 2019)."], "against_photoemission": "This very pair wasn't compared. In the check's SiO₂ on GaN, the barrier for holes is within 0.1 eV of the median of 2 series of measurements (whose values span 1.2 eV). This design may miss by another amount.", "quench_ps": 13.8, "partly_crystallised": false, "strongest_bragg_peak_of_the_cations": 0.222, "barriers_ev": {"electrons": 2.171, "holes": 2.432}, "r2scan_gap_at_one_k_point_ev": 2.391, "largest_force_left_ev_angstrom": 0.06, "structure_from_learned_potential": {"lattice_angstrom": [[9.567, 5.524, 0.0], [-9.567, 5.524, 0.0], [0.0, 0.0, 47.387]], "sites_fractional": [["Ga", 0.9983, 0.4962, 0.5907], ["Ga", 0.1661, 0.8326, 0.5917], ["Ga", 0.9989, 0.9998, 0.5861], ["Ga", 0.1641, 0.3352, 0.593], ["Ga", 0.332, 0.6661, 0.591], ["Ga", 0.3324, 0.1705, 0.595], ["Ga", 0.5008, 0.5104, 0.5964], ["Ga", 0.6668, 0.8353, 0.5909], ["Ga", 0.4983, 0.0003, 0.5884], ["Ga", 0.6681, 0.3275, 0.5939], ["Ga", 0.8224, 0.6508, 0.5939], ["Ga", 0.8362, 0.1689, 0.5913], ["N", 0.1662, 0.6666, 0.5782], ["N", 0.3298, 0.004, 0.5784], ["N", 0.1662, 0.1676, 0.5791], ["N", 0.3332, 0.4997, 0.5792], ["N", 0.4975, 0.8323, 0.5772], ["N", 0.5018, 0.3391, 0.5821], ["N", 0.667, 0.6674, 0.5791], ["N", 0.8331, 0.9995, 0.5777], ["N", 0.6672, 0.1629, 0.5771], ["N", 0.8303, 0.4934, 0.5779], ["N", 0.9936, 0.8266, 0.581], ["N", 0.0013, 0.3325, 0.5762], ["Ga", 0.1666, 0.6658, 0.5371], ["Ga", 0.3326, 0.0014, 0.5373], ["Ga", 0.1686, 0.169, 0.5372], ["Ga", 0.3339, 0.4998, 0.5379], ["Ga", 0.4994, 0.8328, 0.5365], ["Ga", 0.501, 0.3351, 0.5393], ["Ga", 0.6662, 0.6657, 0.538], ["Ga", 0.8319, 0.0003, 0.5364], ["Ga", 0.6676, 0.1673, 0.5367], ["Ga", 0.8326, 0.4984, 0.5374], ["Ga", 0.9985, 0.8302, 0.5374], ["Ga", 0.0006, 0.3334, 0.5366], ["N", 0.0, 0.5, 0.5238], ["N", 0.1667, 0.8333, 0.5238], ["N", 0.0, 0.0, 0.5238], ["N", 0.1667, 0.3333, 0.5238], ["N", 0.3333, 0.6667, 0.5238], ["N", 0.3333, 0.1667, 0.5238], ["N", 0.5, 0.5, 0.5238], ["N", 0.6667, 0.8333, 0.5238], ["N", 0.5, 0.0, 0.5238], ["N", 0.6667, 0.3333, 0.5238], ["N", 0.8333, 0.6667, 0.5238], ["N", 0.8333, 0.1667, 0.5238], ["Ga", 0.0, 0.5, 0.4825], ["Ga", 0.1667, 0.8333, 0.4825], ["Ga", 0.0, 0.0, 0.4825], ["Ga", 0.1667, 0.3333, 0.4825], ["Ga", 0.3333, 0.6667, 0.4825], ["Ga", 0.3333, 0.1667, 0.4825], ["Ga", 0.5, 0.5, 0.4825], ["Ga", 0.6667, 0.8333, 0.4825], ["Ga", 0.5, 0.0, 0.4825], ["Ga", 0.6667, 0.3333, 0.4825], ["Ga", 0.8333, 0.6667, 0.4825], ["Ga", 0.8333, 0.1667, 0.4825], ["N", 0.1667, 0.6667, 0.469], ["N", 0.3333, 1.0, 0.469], ["N", 0.1667, 0.1667, 0.469], ["N", 0.3333, 0.5, 0.469], ["N", 0.5, 0.8333, 0.469], ["N", 0.5, 0.3333, 0.469], ["N", 0.6667, 0.6667, 0.469], ["N", 0.8333, 1.0, 0.469], ["N", 0.6667, 0.1667, 0.469], ["N", 0.8333, 0.5, 0.469], ["N", 0.0, 0.8333, 0.469], ["N", 1.0, 0.3333, 0.469], ["Ga", 0.1667, 0.6667, 0.4277], ["Ga", 0.3333, 1.0, 0.4277], ["Ga", 0.1667, 0.1667, 0.4277], ["Ga", 0.3333, 0.5, 0.4277], ["Ga", 0.5, 0.8333, 0.4277], ["Ga", 0.5, 0.3333, 0.4277], ["Ga", 0.6667, 0.6667, 0.4277], ["Ga", 0.8333, 1.0, 0.4277], ["Ga", 0.6667, 0.1667, 0.4277], ["Ga", 0.8333, 0.5, 0.4277], ["Ga", 0.0, 0.8333, 0.4277], ["Ga", 1.0, 0.3333, 0.4277], ["N", 0.0, 0.5, 0.4142], ["N", 0.1667, 0.8333, 0.4142], ["N", 0.0, 0.0, 0.4142], ["N", 0.1667, 0.3333, 0.4142], ["N", 0.3333, 0.6667, 0.4142], ["N", 0.3333, 0.1667, 0.4142], ["N", 0.5, 0.5, 0.4142], ["N", 0.6667, 0.8333, 0.4142], ["N", 0.5, 0.0, 0.4142], ["N", 0.6667, 0.3333, 0.4142], ["N", 0.8333, 0.6667, 0.4142], ["N", 0.8333, 0.1667, 0.4142], ["Ga", 0.0, 0.5, 0.3729], ["Ga", 0.1667, 0.8333, 0.3729], ["Ga", 0.0, 0.0, 0.3729], ["Ga", 0.1667, 0.3333, 0.3729], ["Ga", 0.3333, 0.6667, 0.3729], ["Ga", 0.3333, 0.1667, 0.3729], ["Ga", 0.5, 0.5, 0.3729], ["Ga", 0.6667, 0.8333, 0.3729], ["Ga", 0.5, 0.0, 0.3729], ["Ga", 0.6667, 0.3333, 0.3729], ["Ga", 0.8333, 0.6667, 0.3729], ["Ga", 0.8333, 0.1667, 0.3729], ["N", 0.1667, 0.6667, 0.3594], ["N", 0.3333, 1.0, 0.3594], ["N", 0.1667, 0.1667, 0.3594], ["N", 0.3333, 0.5, 0.3594], ["N", 0.5, 0.8333, 0.3594], ["N", 0.5, 0.3333, 0.3594], ["N", 0.6667, 0.6667, 0.3594], ["N", 0.8333, 1.0, 0.3594], ["N", 0.6667, 0.1667, 0.3594], ["N", 0.8333, 0.5, 0.3594], ["N", 0.0, 0.8333, 0.3594], ["N", 1.0, 0.3333, 0.3594], ["H", 0.3333, 1.0, 0.3378], ["H", 0.1667, 0.1667, 0.3378], ["H", 0.3333, 0.5, 0.3378], ["H", 0.5, 0.8333, 0.3378], ["H", 0.6667, 0.6667, 0.3378], ["H", 0.6667, 0.1667, 0.3378], ["H", 0.8333, 0.5, 0.3378], ["H", 0.0, 0.8333, 0.3378], ["H", 1.0, 0.3333, 0.3378], ["Ga", 0.0047, 0.5012, 0.0032], ["Ga", 0.1684, 0.8344, 0.9985], ["Ga", 0.006, 0.0047, 0.0002], ["Ga", 0.1763, 0.3419, 0.0012], ["Ga", 0.3395, 0.6721, 1.0], ["Ga", 0.3425, 0.1696, 0.9967], ["Ga", 0.499, 0.4945, 0.0018], ["Ga", 0.6772, 0.8415, 0.0027], ["Ga", 0.5066, 0.0014, 0.0021], ["Ga", 0.6711, 0.3364, 0.999], ["Ga", 0.8386, 0.6685, 0.9987], ["Ga", 0.8437, 0.1738, 0.9972], ["N", 0.1706, 0.6699, 0.0134], ["N", 0.3351, 0.9983, 0.0129], ["N", 0.1768, 0.172, 0.0118], ["N", 0.3399, 0.509, 0.0149], ["N", 0.5065, 0.836, 0.0147], ["N", 0.5046, 0.329, 0.0144], ["N", 0.6709, 0.6661, 0.0124], ["N", 0.8458, 0.012, 0.0145], ["N", 0.6749, 0.1705, 0.0122], ["N", 0.8373, 0.5026, 0.0133], ["N", 0.003, 0.8357, 0.0133], ["N", 0.0042, 0.3358, 0.0149], ["Ga", 0.1678, 0.6679, 0.0548], ["Ga", 0.3328, 0.9999, 0.0542], ["Ga", 0.1689, 0.1674, 0.0538], ["Ga", 0.334, 0.5015, 0.0552], ["Ga", 0.5004, 0.8333, 0.0553], ["Ga", 0.5, 0.3313, 0.0548], ["Ga", 0.6675, 0.6662, 0.0544], ["Ga", 0.836, 0.0031, 0.055], ["Ga", 0.6691, 0.168, 0.054], ["Ga", 0.8331, 0.5003, 0.0547], ["Ga", 0.0005, 0.8335, 0.0544], ["Ga", 0.9997, 0.3326, 0.0552], ["N", 0.0, 0.5, 0.0683], ["N", 0.1667, 0.8333, 0.0683], ["N", 0.0, 0.0, 0.0683], ["N", 0.1667, 0.3333, 0.0683], ["N", 0.3333, 0.6667, 0.0683], ["N", 0.3333, 0.1667, 0.0683], ["N", 0.5, 0.5, 0.0683], ["N", 0.6667, 0.8333, 0.0683], ["N", 0.5, 0.0, 0.0683], ["N", 0.6667, 0.3333, 0.0683], ["N", 0.8333, 0.6667, 0.0683], ["N", 0.8333, 0.1667, 0.0683], ["Ga", 0.0, 0.5, 0.1096], ["Ga", 0.1667, 0.8333, 0.1096], ["Ga", 0.0, 0.0, 0.1096], ["Ga", 0.1667, 0.3333, 0.1096], ["Ga", 0.3333, 0.6667, 0.1096], ["Ga", 0.3333, 0.1667, 0.1096], ["Ga", 0.5, 0.5, 0.1096], ["Ga", 0.6667, 0.8333, 0.1096], ["Ga", 0.5, 0.0, 0.1096], ["Ga", 0.6667, 0.3333, 0.1096], ["Ga", 0.8333, 0.6667, 0.1096], ["Ga", 0.8333, 0.1667, 0.1096], ["N", 0.1667, 0.6667, 0.1231], ["N", 0.3333, 1.0, 0.1231], ["N", 0.1667, 0.1667, 0.1231], ["N", 0.3333, 0.5, 0.1231], ["N", 0.5, 0.8333, 0.1231], ["N", 0.5, 0.3333, 0.1231], ["N", 0.6667, 0.6667, 0.1231], ["N", 0.8333, 1.0, 0.1231], ["N", 0.6667, 0.1667, 0.1231], ["N", 0.8333, 0.5, 0.1231], ["N", 0.0, 0.8333, 0.1231], ["N", 1.0, 0.3333, 0.1231], ["Ga", 0.1667, 0.6667, 0.1644], ["Ga", 0.3333, 1.0, 0.1644], ["Ga", 0.1667, 0.1667, 0.1644], ["Ga", 0.3333, 0.5, 0.1644], ["Ga", 0.5, 0.8333, 0.1644], ["Ga", 0.5, 0.3333, 0.1644], ["Ga", 0.6667, 0.6667, 0.1644], ["Ga", 0.8333, 1.0, 0.1644], ["Ga", 0.6667, 0.1667, 0.1644], ["Ga", 0.8333, 0.5, 0.1644], ["Ga", 0.0, 0.8333, 0.1644], ["Ga", 1.0, 0.3333, 0.1644], ["N", 0.0, 0.5, 0.1779], ["N", 0.1667, 0.8333, 0.1779], ["N", 0.0, 0.0, 0.1779], ["N", 0.1667, 0.3333, 0.1779], ["N", 0.3333, 0.6667, 0.1779], ["N", 0.3333, 0.1667, 0.1779], ["N", 0.5, 0.5, 0.1779], ["N", 0.6667, 0.8333, 0.1779], ["N", 0.5, 0.0, 0.1779], ["N", 0.6667, 0.3333, 0.1779], ["N", 0.8333, 0.6667, 0.1779], ["N", 0.8333, 0.1667, 0.1779], ["Ga", 0.0, 0.5, 0.2192], ["Ga", 0.1667, 0.8333, 0.2192], ["Ga", 0.0, 0.0, 0.2192], ["Ga", 0.1667, 0.3333, 0.2192], ["Ga", 0.3333, 0.6667, 0.2192], ["Ga", 0.3333, 0.1667, 0.2192], ["Ga", 0.5, 0.5, 0.2192], ["Ga", 0.6667, 0.8333, 0.2192], ["Ga", 0.5, 0.0, 0.2192], ["Ga", 0.6667, 0.3333, 0.2192], ["Ga", 0.8333, 0.6667, 0.2192], ["Ga", 0.8333, 0.1667, 0.2192], ["N", 0.1667, 0.6667, 0.2327], ["N", 0.3333, 1.0, 0.2327], ["N", 0.1667, 0.1667, 0.2327], ["N", 0.3333, 0.5, 0.2327], ["N", 0.5, 0.8333, 0.2327], ["N", 0.5, 0.3333, 0.2327], ["N", 0.6667, 0.6667, 0.2327], ["N", 0.8333, 1.0, 0.2327], ["N", 0.6667, 0.1667, 0.2327], ["N", 0.8333, 0.5, 0.2327], ["N", 0.0, 0.8333, 0.2327], ["N", 1.0, 0.3333, 0.2327], ["H", 0.3333, 1.0, 0.2543], ["H", 0.1667, 0.1667, 0.2543], ["H", 0.3333, 0.5, 0.2543], ["H", 0.5, 0.8333, 0.2543], ["H", 0.6667, 0.6667, 0.2543], ["H", 0.6667, 0.1667, 0.2543], ["H", 0.8333, 0.5, 0.2543], ["H", 0.0, 0.8333, 0.2543], ["H", 1.0, 0.3333, 0.2543], ["Si", 0.9694, 0.6354, 0.7278], ["O", 0.7156, 0.8827, 0.7805], ["Si", 0.1821, 0.1421, 0.8842], ["O", 0.0992, 0.4841, 0.773], ["O", 0.6586, 0.2477, 0.6289], ["Si", 0.5203, 0.7293, 0.644], ["O", 0.8405, 0.0053, 0.734], ["Si", 0.7763, 0.6997, 0.8468], ["O", 0.8656, 0.6971, 0.7215], ["O", 0.6767, 0.3627, 0.9611], ["O", 0.9462, 0.0544, 0.8171], ["Ti", 0.1985, 0.1894, 0.7188], ["O", 0.6719, 0.9933, 0.8266], ["O", 0.8853, 0.2363, 0.9595], ["O", 0.6938, 0.7822, 0.8549], ["Si", 0.4374, 0.8444, 0.9418], ["O", 0.8174, 0.642, 0.8746], ["O", 0.1841, 0.8225, 0.6301], ["O", 0.6269, 0.0464, 0.6713], ["O", 0.9879, 0.9079, 0.7759], ["O", 0.1624, 0.3877, 0.9654], ["O", 0.6979, 0.6122, 0.6786], ["Si", 0.0003, 0.9414, 0.8096], ["O", 0.2686, 0.7494, 0.8699], ["Si", 0.6739, 0.8071, 0.9393], ["O", 0.1096, 0.1836, 0.8589], ["O", 0.5245, 0.7741, 0.6772], ["O", 0.9061, 0.214, 0.7795], ["Ti", 0.7942, 0.8318, 0.7538], ["O", 0.3514, 0.861, 0.6761], ["Si", 0.6952, 0.4932, 0.6578], ["Ti", 0.4252, 0.8811, 0.851], ["Si", 0.8805, 0.5543, 0.8898], ["O", 0.1337, 0.7987, 0.9591], ["O", 0.5314, 0.3882, 0.6513], ["O", 0.6582, 0.7267, 0.7266], ["Si", 0.0045, 0.6518, 0.948], ["O", 0.6052, 0.646, 0.9493], ["O", 0.9887, 0.4672, 0.6281], ["Si", 0.4795, 0.4937, 0.9397], ["O", 0.1642, 0.0039, 0.8166], ["O", 0.5365, 0.1997, 0.737], ["O", 0.148, 0.5374, 0.832], ["O", 0.5708, 0.928, 0.8747], ["Si", 0.879, 0.3877, 0.6911], ["Ti", 0.3558, 0.3411, 0.79], ["O", 0.3979, 0.0124, 0.8326], ["O", 0.4213, 0.4066, 0.9683], ["O", 0.5124, 0.9488, 0.7212], ["O", 0.1521, 0.3549, 0.6308], ["O", 0.0091, 0.5118, 0.9593], ["O", 0.5534, 0.8284, 0.9243], ["O", 0.4893, 0.5829, 0.6313], ["O", 0.366, 0.7246, 0.6314], ["O", 0.9185, 0.4809, 0.8101], ["Si", 0.634, 0.546, 0.794], ["O", 0.0445, 0.1359, 0.6961], ["O", 0.7172, 0.9024, 0.9668], ["O", 0.5124, 0.9977, 0.9619], ["O", 0.0923, 0.2796, 0.7398], ["Ti", 0.986, 0.8895, 0.932], ["O", 0.545, 0.4224, 0.9197], ["O", 0.9818, 0.5438, 0.703], ["Si", 0.5084, 0.9073, 0.6885], ["O", 0.7439, 0.6671, 0.7745], ["Ti", 0.9262, 0.1669, 0.7167], ["Ti", 0.1638, 0.8896, 0.7606], ["O", 0.8802, 0.1837, 0.6282], ["O", 0.8736, 0.6687, 0.9595], ["O", 0.2954, 0.1182, 0.8672], ["Si", 0.636, 0.3498, 0.9285], ["O", 0.4134, 0.7225, 0.8349], ["O", 0.3512, 0.9688, 0.7617], ["O", 0.4622, 0.9891, 0.6285], ["O", 0.3628, 0.915, 0.9231], ["O", 0.3819, 0.2423, 0.8173], ["O", 0.5445, 0.1847, 0.9202], ["O", 0.826, 0.2659, 0.7149], ["O", 0.5933, 0.393, 0.7789], ["O", 0.0812, 0.3951, 0.9161], ["O", 0.6863, 0.5653, 0.8265], ["O", 0.3469, 0.1139, 0.9596], ["O", 0.9121, 0.5417, 0.7561], ["Si", 0.5345, 0.3382, 0.7466], ["O", 0.7727, 0.4213, 0.9082], ["Si", 0.235, 0.4229, 0.9046], ["O", 0.9168, 0.809, 0.8302], ["O", 0.9447, 0.2819, 0.8389], ["Si", 0.2747, 0.6205, 0.8537], ["Si", 0.0014, 0.3355, 0.6398], ["O", 0.8117, 0.8451, 0.9205], ["Si", 0.5038, 0.0444, 0.7469], ["O", 0.0898, 0.0032, 0.9031], ["Si", 0.9825, 0.4447, 0.8375], ["Si", 0.9635, 0.1486, 0.8457], ["Si", 0.3251, 0.844, 0.6428], ["Si", 0.0159, 0.5663, 0.7826], ["O", 0.3225, 0.2542, 0.6891], ["O", 0.1801, 0.3106, 0.7915], ["O", 0.2391, 0.278, 0.9041], ["O", 0.615, 0.4608, 0.724], ["Si", 0.3961, 0.2421, 0.6607], ["O", 0.9959, 0.6628, 0.9136], ["O", 0.7696, 0.5684, 0.6287], ["O", 0.1208, 0.7729, 0.7315], ["O", 0.3705, 0.3041, 0.7506], ["O", 0.7601, 0.4064, 0.6743], ["O", 0.0176, 0.9937, 0.9611], ["Ti", 0.7449, 0.0505, 0.7907], ["Si", 0.6996, 0.6207, 0.7124], ["Si", 0.4328, 0.0646, 0.9405], ["O", 0.6161, 0.0648, 0.7708], ["O", 0.3018, 0.1738, 0.6327], ["Si", 0.6952, 0.9304, 0.8565], ["O", 0.4748, 0.5239, 0.7954], ["O", 0.6532, 0.8553, 0.6286], ["Si", 0.5706, 0.1249, 0.6504], ["O", 0.8467, 0.0484, 0.8682], ["O", 0.4637, 0.1457, 0.6699], ["O", 0.2661, 0.5006, 0.8744], ["O", 0.1721, 0.038, 0.7357], ["O", 0.9431, 0.4946, 0.8663], ["Si", 0.0286, 0.3691, 0.949], ["O", 0.3481, 0.7165, 0.9623], ["Si", 0.3117, 0.0937, 0.8338], ["O", 0.1106, 0.7342, 0.7863], ["O", 0.9764, 0.3399, 0.6736], ["O", 0.369, 0.5233, 0.9234], ["Si", 0.0665, 0.3243, 0.7717]]}, "structure_after_r2scan": {"lattice_angstrom": [[9.567, 5.524, 0.0], [-9.567, 5.524, 0.0], [0.0, 0.0, 47.387]], "sites_fractional": [["Ga", 0.9978, 0.4953, 0.5903], ["Ga", 0.1639, 0.8302, 0.5918], ["Ga", 0.9973, 0.998, 0.5866], ["Ga", 0.1627, 0.3333, 0.5926], ["Ga", 0.3305, 0.6644, 0.5905], ["Ga", 0.3307, 0.1691, 0.5948], ["Ga", 0.4988, 0.5079, 0.5962], ["Ga", 0.6649, 0.8339, 0.5912], ["Ga", 0.4965, 0.9993, 0.589], ["Ga", 0.6663, 0.3287, 0.5953], ["Ga", 0.8175, 0.6449, 0.5944], ["Ga", 0.8343, 0.1681, 0.5911], ["N", 0.1654, 0.6657, 0.5779], ["N", 0.328, 0.0021, 0.5786], ["N", 0.1647, 0.1656, 0.5789], ["N", 0.3319, 0.4987, 0.579], ["N", 0.4963, 0.8319, 0.5773], ["N", 0.5001, 0.3378, 0.582], ["N", 0.6657, 0.6661, 0.5793], ["N", 0.8314, 0.9981, 0.578], ["N", 0.6649, 0.1631, 0.5777], ["N", 0.8293, 0.4918, 0.5779], ["N", 0.9907, 0.8238, 0.5815], ["N", 1.0, 0.3311, 0.576], ["Ga", 0.1666, 0.6658, 0.537], ["Ga", 0.3325, 0.0012, 0.5375], ["Ga", 0.1683, 0.1687, 0.5372], ["Ga", 0.3336, 0.4996, 0.5378], ["Ga", 0.4994, 0.8331, 0.5367], ["Ga", 0.5009, 0.335, 0.5394], ["Ga", 0.6661, 0.6656, 0.5381], ["Ga", 0.8318, 0.0003, 0.5366], ["Ga", 0.6672, 0.1674, 0.5371], ["Ga", 0.8323, 0.498, 0.5374], ["Ga", 0.998, 0.8298, 0.5376], ["Ga", 0.0005, 0.3333, 0.5365], ["N", 0.0, 0.5, 0.5238], ["N", 0.1667, 0.8333, 0.5238], ["N", 0.0, 0.0, 0.5238], ["N", 0.1667, 0.3333, 0.5238], ["N", 0.3333, 0.6667, 0.5238], ["N", 0.3333, 0.1667, 0.5238], ["N", 0.5, 0.5, 0.5238], ["N", 0.6667, 0.8333, 0.5238], ["N", 0.5, 0.0, 0.5238], ["N", 0.6667, 0.3333, 0.5238], ["N", 0.8333, 0.6667, 0.5238], ["N", 0.8333, 0.1667, 0.5238], ["Ga", 0.0, 0.5, 0.4825], ["Ga", 0.1667, 0.8333, 0.4825], ["Ga", 0.0, 0.0, 0.4825], ["Ga", 0.1667, 0.3333, 0.4825], ["Ga", 0.3333, 0.6667, 0.4825], ["Ga", 0.3333, 0.1667, 0.4825], ["Ga", 0.5, 0.5, 0.4825], ["Ga", 0.6667, 0.8333, 0.4825], ["Ga", 0.5, 0.0, 0.4825], ["Ga", 0.6667, 0.3333, 0.4825], ["Ga", 0.8333, 0.6667, 0.4825], ["Ga", 0.8333, 0.1667, 0.4825], ["N", 0.1667, 0.6667, 0.469], ["N", 0.3333, 1.0, 0.469], ["N", 0.1667, 0.1667, 0.469], ["N", 0.3333, 0.5, 0.469], ["N", 0.5, 0.8333, 0.469], ["N", 0.5, 0.3333, 0.469], ["N", 0.6667, 0.6667, 0.469], ["N", 0.8333, 1.0, 0.469], ["N", 0.6667, 0.1667, 0.469], ["N", 0.8333, 0.5, 0.469], ["N", 0.0, 0.8333, 0.469], ["N", 1.0, 0.3333, 0.469], ["Ga", 0.1667, 0.6667, 0.4277], ["Ga", 0.3333, 1.0, 0.4277], ["Ga", 0.1667, 0.1667, 0.4277], ["Ga", 0.3333, 0.5, 0.4277], ["Ga", 0.5, 0.8333, 0.4277], ["Ga", 0.5, 0.3333, 0.4277], ["Ga", 0.6667, 0.6667, 0.4277], ["Ga", 0.8333, 1.0, 0.4277], ["Ga", 0.6667, 0.1667, 0.4277], ["Ga", 0.8333, 0.5, 0.4277], ["Ga", 0.0, 0.8333, 0.4277], ["Ga", 1.0, 0.3333, 0.4277], ["N", 0.0, 0.5, 0.4142], ["N", 0.1667, 0.8333, 0.4142], ["N", 0.0, 0.0, 0.4142], ["N", 0.1667, 0.3333, 0.4142], ["N", 0.3333, 0.6667, 0.4142], ["N", 0.3333, 0.1667, 0.4142], ["N", 0.5, 0.5, 0.4142], ["N", 0.6667, 0.8333, 0.4142], ["N", 0.5, 0.0, 0.4142], ["N", 0.6667, 0.3333, 0.4142], ["N", 0.8333, 0.6667, 0.4142], ["N", 0.8333, 0.1667, 0.4142], ["Ga", 0.0, 0.5, 0.3729], ["Ga", 0.1667, 0.8333, 0.3729], ["Ga", 0.0, 0.0, 0.3729], ["Ga", 0.1667, 0.3333, 0.3729], ["Ga", 0.3333, 0.6667, 0.3729], ["Ga", 0.3333, 0.1667, 0.3729], ["Ga", 0.5, 0.5, 0.3729], ["Ga", 0.6667, 0.8333, 0.3729], ["Ga", 0.5, 0.0, 0.3729], ["Ga", 0.6667, 0.3333, 0.3729], ["Ga", 0.8333, 0.6667, 0.3729], ["Ga", 0.8333, 0.1667, 0.3729], ["N", 0.1667, 0.6667, 0.3594], ["N", 0.3333, 1.0, 0.3594], ["N", 0.1667, 0.1667, 0.3594], ["N", 0.3333, 0.5, 0.3594], ["N", 0.5, 0.8333, 0.3594], ["N", 0.5, 0.3333, 0.3594], ["N", 0.6667, 0.6667, 0.3594], ["N", 0.8333, 1.0, 0.3594], ["N", 0.6667, 0.1667, 0.3594], ["N", 0.8333, 0.5, 0.3594], ["N", 0.0, 0.8333, 0.3594], ["N", 1.0, 0.3333, 0.3594], ["H", 0.3333, 1.0, 0.3378], ["H", 0.1667, 0.1667, 0.3378], ["H", 0.3333, 0.5, 0.3378], ["H", 0.5, 0.8333, 0.3378], ["H", 0.6667, 0.6667, 0.3378], ["H", 0.6667, 0.1667, 0.3378], ["H", 0.8333, 0.5, 0.3378], ["H", 0.0, 0.8333, 0.3378], ["H", 1.0, 0.3333, 0.3378], ["Ga", 0.0019, 0.5003, 0.0031], ["Ga", 0.1652, 0.8326, 0.9989], ["Ga", 0.0027, 0.0036, 0.0001], ["Ga", 0.1731, 0.3419, 0.001], ["Ga", 0.336, 0.6721, 0.0001], ["Ga", 0.338, 0.169, 0.9971], ["Ga", 0.4956, 0.4941, 0.0018], ["Ga", 0.6728, 0.8411, 0.0023], ["Ga", 0.5029, 0.0012, 0.002], ["Ga", 0.6675, 0.3362, 0.9992], ["Ga", 0.8361, 0.6692, 0.9986], ["Ga", 0.8395, 0.1722, 0.9974], ["N", 0.1674, 0.6685, 0.0137], ["N", 0.3322, 0.998, 0.013], ["N", 0.1727, 0.1714, 0.0118], ["N", 0.3367, 0.5087, 0.0148], ["N", 0.503, 0.8361, 0.0147], ["N", 0.5013, 0.329, 0.0145], ["N", 0.6683, 0.6665, 0.0121], ["N", 0.8419, 0.01, 0.0143], ["N", 0.6715, 0.17, 0.0121], ["N", 0.8348, 0.5029, 0.0131], ["N", 0.0006, 0.8353, 0.0133], ["N", 0.0006, 0.335, 0.0149], ["Ga", 0.1674, 0.6676, 0.0549], ["Ga", 0.3325, 0.9998, 0.0542], ["Ga", 0.1682, 0.1674, 0.0539], ["Ga", 0.3335, 0.5016, 0.0552], ["Ga", 0.4998, 0.8333, 0.0553], ["Ga", 0.4996, 0.3314, 0.0549], ["Ga", 0.6672, 0.6663, 0.0543], ["Ga", 0.8355, 0.0029, 0.0549], ["Ga", 0.6684, 0.1678, 0.054], ["Ga", 0.8328, 0.5004, 0.0546], ["Ga", 0.0001, 0.8335, 0.0544], ["Ga", 0.9995, 0.3326, 0.0552], ["N", 0.0, 0.5, 0.0683], ["N", 0.1667, 0.8333, 0.0683], ["N", 0.0, 0.0, 0.0683], ["N", 0.1667, 0.3333, 0.0683], ["N", 0.3333, 0.6667, 0.0683], ["N", 0.3333, 0.1667, 0.0683], ["N", 0.5, 0.5, 0.0683], ["N", 0.6667, 0.8333, 0.0683], ["N", 0.5, 0.0, 0.0683], ["N", 0.6667, 0.3333, 0.0683], ["N", 0.8333, 0.6667, 0.0683], ["N", 0.8333, 0.1667, 0.0683], ["Ga", 0.0, 0.5, 0.1096], ["Ga", 0.1667, 0.8333, 0.1096], ["Ga", 0.0, 0.0, 0.1096], ["Ga", 0.1667, 0.3333, 0.1096], ["Ga", 0.3333, 0.6667, 0.1096], ["Ga", 0.3333, 0.1667, 0.1096], ["Ga", 0.5, 0.5, 0.1096], ["Ga", 0.6667, 0.8333, 0.1096], ["Ga", 0.5, 0.0, 0.1096], ["Ga", 0.6667, 0.3333, 0.1096], ["Ga", 0.8333, 0.6667, 0.1096], ["Ga", 0.8333, 0.1667, 0.1096], ["N", 0.1667, 0.6667, 0.1231], ["N", 0.3333, 1.0, 0.1231], ["N", 0.1667, 0.1667, 0.1231], ["N", 0.3333, 0.5, 0.1231], ["N", 0.5, 0.8333, 0.1231], ["N", 0.5, 0.3333, 0.1231], ["N", 0.6667, 0.6667, 0.1231], ["N", 0.8333, 1.0, 0.1231], ["N", 0.6667, 0.1667, 0.1231], ["N", 0.8333, 0.5, 0.1231], ["N", 0.0, 0.8333, 0.1231], ["N", 1.0, 0.3333, 0.1231], ["Ga", 0.1667, 0.6667, 0.1644], ["Ga", 0.3333, 1.0, 0.1644], ["Ga", 0.1667, 0.1667, 0.1644], ["Ga", 0.3333, 0.5, 0.1644], ["Ga", 0.5, 0.8333, 0.1644], ["Ga", 0.5, 0.3333, 0.1644], ["Ga", 0.6667, 0.6667, 0.1644], ["Ga", 0.8333, 1.0, 0.1644], ["Ga", 0.6667, 0.1667, 0.1644], ["Ga", 0.8333, 0.5, 0.1644], ["Ga", 0.0, 0.8333, 0.1644], ["Ga", 1.0, 0.3333, 0.1644], ["N", 0.0, 0.5, 0.1779], ["N", 0.1667, 0.8333, 0.1779], ["N", 0.0, 0.0, 0.1779], ["N", 0.1667, 0.3333, 0.1779], ["N", 0.3333, 0.6667, 0.1779], ["N", 0.3333, 0.1667, 0.1779], ["N", 0.5, 0.5, 0.1779], ["N", 0.6667, 0.8333, 0.1779], ["N", 0.5, 0.0, 0.1779], ["N", 0.6667, 0.3333, 0.1779], ["N", 0.8333, 0.6667, 0.1779], ["N", 0.8333, 0.1667, 0.1779], ["Ga", 0.0, 0.5, 0.2192], ["Ga", 0.1667, 0.8333, 0.2192], ["Ga", 0.0, 0.0, 0.2192], ["Ga", 0.1667, 0.3333, 0.2192], ["Ga", 0.3333, 0.6667, 0.2192], ["Ga", 0.3333, 0.1667, 0.2192], ["Ga", 0.5, 0.5, 0.2192], ["Ga", 0.6667, 0.8333, 0.2192], ["Ga", 0.5, 0.0, 0.2192], ["Ga", 0.6667, 0.3333, 0.2192], ["Ga", 0.8333, 0.6667, 0.2192], ["Ga", 0.8333, 0.1667, 0.2192], ["N", 0.1667, 0.6667, 0.2327], ["N", 0.3333, 1.0, 0.2327], ["N", 0.1667, 0.1667, 0.2327], ["N", 0.3333, 0.5, 0.2327], ["N", 0.5, 0.8333, 0.2327], ["N", 0.5, 0.3333, 0.2327], ["N", 0.6667, 0.6667, 0.2327], ["N", 0.8333, 1.0, 0.2327], ["N", 0.6667, 0.1667, 0.2327], ["N", 0.8333, 0.5, 0.2327], ["N", 0.0, 0.8333, 0.2327], ["N", 1.0, 0.3333, 0.2327], ["H", 0.3333, 1.0, 0.2543], ["H", 0.1667, 0.1667, 0.2543], ["H", 0.3333, 0.5, 0.2543], ["H", 0.5, 0.8333, 0.2543], ["H", 0.6667, 0.6667, 0.2543], ["H", 0.6667, 0.1667, 0.2543], ["H", 0.8333, 0.5, 0.2543], ["H", 0.0, 0.8333, 0.2543], ["H", 1.0, 0.3333, 0.2543], ["Si", 0.9728, 0.6274, 0.7278], ["O", 0.6932, 0.8384, 0.7857], ["Si", 0.1636, 0.1322, 0.8845], ["O", 0.1101, 0.4906, 0.7769], ["O", 0.6372, 0.2383, 0.6299], ["Si", 0.5144, 0.7193, 0.6442], ["O", 0.816, 0.9965, 0.747], ["Si", 0.7658, 0.6914, 0.8471], ["O", 0.8663, 0.6856, 0.7224], ["O", 0.6644, 0.3597, 0.9614], ["O", 0.9424, 0.0516, 0.8153], ["Ti", 0.1858, 0.1804, 0.7212], ["O", 0.6796, 0.9906, 0.8231], ["O", 0.8777, 0.232, 0.9598], ["O", 0.6736, 0.7663, 0.8529], ["Si", 0.4234, 0.8448, 0.9417], ["O", 0.8071, 0.6412, 0.8761], ["O", 0.1767, 0.8117, 0.6301], ["O", 0.6138, 0.0376, 0.6722], ["O", 0.9773, 0.8934, 0.7769], ["O", 0.154, 0.3872, 0.9654], ["O", 0.7051, 0.606, 0.6791], ["Si", 0.9924, 0.9337, 0.8101], ["O", 0.2513, 0.7248, 0.8744], ["Si", 0.6562, 0.8086, 0.9391], ["O", 0.0937, 0.1769, 0.8594], ["O", 0.5184, 0.7644, 0.6774], ["O", 0.9143, 0.2182, 0.7749], ["Ti", 0.7815, 0.8086, 0.7578], ["O", 0.3408, 0.8456, 0.6763], ["Si", 0.6861, 0.4773, 0.659], ["Ti", 0.3985, 0.863, 0.8543], ["Si", 0.8673, 0.5484, 0.8901], ["O", 0.129, 0.7914, 0.9601], ["O", 0.5187, 0.3783, 0.6574], ["O", 0.6596, 0.7163, 0.7275], ["Si", 0.9987, 0.6505, 0.9477], ["O", 0.5883, 0.6487, 0.9499], ["O", 0.9897, 0.4687, 0.6277], ["Si", 0.4679, 0.494, 0.9401], ["O", 0.1563, 0.9995, 0.817], ["O", 0.5327, 0.1871, 0.7372], ["O", 0.1285, 0.5258, 0.834], ["O", 0.5624, 0.9219, 0.8718], ["Si", 0.8811, 0.3804, 0.6911], ["Ti", 0.3539, 0.3302, 0.791], ["O", 0.3788, 0.9955, 0.8348], ["O", 0.4132, 0.4057, 0.9686], ["O", 0.4996, 0.9328, 0.7216], ["O", 0.146, 0.3471, 0.6303], ["O", 0.9985, 0.5076, 0.9594], ["O", 0.5377, 0.83, 0.9233], ["O", 0.4863, 0.5733, 0.6319], ["O", 0.3603, 0.7142, 0.6313], ["O", 0.906, 0.4711, 0.8096], ["Si", 0.6346, 0.5266, 0.795], ["O", 0.0093, 0.1176, 0.7062], ["O", 0.6996, 0.9047, 0.9665], ["O", 0.4981, 0.9977, 0.9616], ["O", 0.115, 0.2969, 0.7423], ["Ti", 0.9625, 0.8812, 0.9317], ["O", 0.5376, 0.4272, 0.9201], ["O", 0.9834, 0.5377, 0.7027], ["Si", 0.4986, 0.895, 0.6888], ["O", 0.7471, 0.6427, 0.7751], ["Ti", 0.9171, 0.1681, 0.7301], ["Ti", 0.1591, 0.8812, 0.7618], ["O", 0.8708, 0.185, 0.6283], ["O", 0.8686, 0.6716, 0.9587], ["O", 0.2795, 0.1104, 0.8681], ["Si", 0.6233, 0.3489, 0.9289], ["O", 0.3901, 0.7121, 0.836], ["O", 0.3472, 0.9607, 0.7634], ["O", 0.4529, 0.9777, 0.629], ["O", 0.3482, 0.9148, 0.9228], ["O", 0.382, 0.233, 0.8185], ["O", 0.5279, 0.1847, 0.9202], ["O", 0.8298, 0.262, 0.716], ["O", 0.5916, 0.3743, 0.7797], ["O", 0.0694, 0.389, 0.916], ["O", 0.686, 0.552, 0.8276], ["O", 0.3309, 0.1104, 0.9599], ["O", 0.9179, 0.5296, 0.7556], ["Si", 0.5321, 0.3261, 0.7472], ["O", 0.7601, 0.4175, 0.9089], ["Si", 0.2213, 0.4111, 0.9049], ["O", 0.9083, 0.8058, 0.8316], ["O", 0.9265, 0.2698, 0.8384], ["Si", 0.2566, 0.6029, 0.8552], ["Si", 0.9983, 0.3343, 0.6394], ["O", 0.7914, 0.8417, 0.9201], ["Si", 0.4967, 0.0311, 0.7474], ["O", 0.069, 0.9911, 0.9026], ["Si", 0.9626, 0.432, 0.8378], ["Si", 0.9486, 0.138, 0.8447], ["Si", 0.3166, 0.831, 0.643], ["Si", 0.0127, 0.5611, 0.7837], ["O", 0.29, 0.2294, 0.6888], ["O", 0.1813, 0.308, 0.7953], ["O", 0.2218, 0.2645, 0.9056], ["O", 0.6126, 0.4504, 0.7247], ["Si", 0.3802, 0.2284, 0.662], ["O", 0.9877, 0.6548, 0.9133], ["O", 0.7436, 0.5381, 0.6276], ["O", 0.1224, 0.7672, 0.7324], ["O", 0.3689, 0.2933, 0.7517], ["O", 0.7571, 0.3941, 0.675], ["O", 0.9985, 0.9839, 0.9611], ["Ti", 0.7475, 0.0269, 0.7861], ["Si", 0.7017, 0.611, 0.7131], ["Si", 0.4174, 0.0638, 0.9405], ["O", 0.6142, 0.0492, 0.7699], ["O", 0.298, 0.1714, 0.6324], ["Si", 0.6828, 0.9189, 0.853], ["O", 0.4781, 0.511, 0.7958], ["O", 0.647, 0.8462, 0.629], ["Si", 0.5547, 0.1134, 0.6514], ["O", 0.8332, 0.0303, 0.8665], ["O", 0.4435, 0.1281, 0.6708], ["O", 0.2551, 0.4802, 0.8738], ["O", 0.1661, 0.0328, 0.7386], ["O", 0.9201, 0.4821, 0.8662], ["Si", 0.0191, 0.3659, 0.9491], ["O", 0.341, 0.717, 0.9625], ["Si", 0.3011, 0.0852, 0.835], ["O", 0.1001, 0.7288, 0.7879], ["O", 0.9798, 0.3411, 0.673], ["O", 0.354, 0.5167, 0.9234], ["Si", 0.0807, 0.3333, 0.7741]]}, "definitions": "The barrier for holes is the channel's valence edge less the insulator's, and that for electrons is the insulator's conduction edge less the channel's. By our own rule, the glass's valence edge passes over one filled level for every 20 anions, which in oxides usually puts it 0.2 to 0.7 eV under the highest, and with nitrogen can put it further. Its conduction edge passes over up to as many empty levels that are spread over fewer than ten atoms.", "run_times": ["r²SCAN and HSE06 on the channel's crystal (4 atoms): 11 s on 16 vCPUs (Intel Xeon).", "melt, quench and vibrations of the glass with PET-MAD, 6 runs (120 atoms): 1,881 to 2,859 s each on 4 vCPUs (AMD EPYC).", "r²SCAN relaxation of the glass in the DFT code, 6 runs (120 atoms): 203 to 392 s each on 16 vCPUs (AMD EPYC).", "levels of the glass in the DFT code, once with HSE06 and twice with dielectric-dependent PBE0, 6 runs (120 atoms): 291 to 526 s each on 16 vCPUs (AMD EPYC, Intel Xeon).", "melt and quench of the insulator on the channel with PET-MAD, 10 runs (297 atoms): 1,023 to 2,937 s each on 16 vCPUs (AMD EPYC, Intel Xeon).", "r²SCAN relaxation of the stack in the DFT code, 10 runs (387 atoms): 346 to 816 s each on 16 vCPUs (AMD EPYC, Intel Xeon)."]}